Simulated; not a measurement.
{"formula": "Ir2ZnIn4", "space_group": "R-3m", "property": "plasma frequency and Fermi velocity", "method": {"name": "r²SCAN", "program": "The DFT code and BoltzTraP2 26.3.1", "known_error": "In our tests on 28 metals, its plasma frequencies missed the measured ones by 13% in the median and were mostly too high, most of all in the magnets Fe and FeSn, at 1.7 and 2.6 times the measured."}, "notes": ["BoltzTraP2 interpolated the bands from 438 irreducible k-points. The sums over the Fermi surface are at 300 K, without spin–orbit coupling. The plasma frequency is Drude's, unscreened. All electrons are taken to have one mean free path λ, which isn't calculated. Correlations that make electrons heavier are left out."], "structure": {"cell": {"a": 4.471, "c": 26.351}, "sites": [["Ir", "6c", 0, 0, 0.0934], ["Zn", "3a", 0, 0, 0], ["In", "6c", 0, 0, 0.1995], ["In", "6c", 0, 0, 0.3973]], "relaxed_in": "r²SCAN", "starting_structure": "a calculated one from the Alexandria database"}, "values": {"plasma_frequency_eV": 4.93, "rms_fermi_velocity_1e5_m_per_s": 6.83, "resistivity_times_mean_free_path_1e-16_ohm_m2": 14.8, "lowest_plasma_frequency_eV": 4.37, "highest_plasma_frequency_eV": 5.19, "resistivity_times_mean_free_path_along_best_axis_1e-16_ohm_m2": 13.9, "resistivity_times_mean_free_path_along_worst_axis_1e-16_ohm_m2": 16.8}, "ground_state": {"method": "r²SCAN", "program": "dft", "energy_above_hull_meV_per_atom": 74, "magnetic_order": "none"}, "notes_on_the_results": {"notes": ["The plasma frequency is 5.19 eV in the ab plane and 4.37 along c, with a root mean square of 4.93. On their own k-mesh, these sums have 0.43 states per eV and atom at the Fermi level.", "The resistivity times λ is 13.9 × 10⁻¹⁶ Ω m² in the ab plane and 16.8 along c, with a harmonic mean of 14.8."]}, "run_times": {"this_property": ["r²SCAN single point with band energies, 2 runs (7 atoms, 392 k-points): 15 s (bands at 66 k-points) and 20 s (bands at 144 k-points) on 4 vCPUs (AMD EPYC).", "r²SCAN single point with band energies, 3 runs (7 atoms, 392 k-points): from 13 s to 14 s (both of those: bands at 320 k-points) on 16 vCPUs (AMD EPYC), summing to 40 s.", "BoltzTraP2, band interpolation and Boltzmann transport, 3 runs (7 atoms, 5 bands): from 6 s (144 irreducible k-points) to 8 s (438 irreducible k-points) on 4 vCPUs (AMD EPYC), summing to 21 s.", "Together these used 14 vCPU-minutes."]}}